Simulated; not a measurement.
{"formula": "FeTe2O5Br", "space_group": "P2_1/c", "property": "a calculation that gave no result", "of": "relaxed structure and ground state", "method": {"name": "LAK", "program": "VASP 6.6.1", "in_general": "The crystal is relaxed with density functional theory in VASP, a plane-wave PAW code, using LAK, a meta-GGA functional, with spin. DFT starts from a learned potential's guess (PET-MAD or PET-OMat) where that lies near the starting structure, and from the starting structure too where the guess goes far. A few collinear magnetic orders are tried wherever a moment survives, and the relaxation keeps the starting symmetry unless such an order lowers it. All this is at 0 K, for perfectly ordered crystals, without zero-point energy, spin–orbit coupling, a Hubbard U or long-range dispersion forces. VASP gives the energies, forces and stresses, and our own optimiser moves the atoms and the cell, with the stress corrected for the finite cutoff."}, "notes": ["Its times may leave out other runs that it had begun."], "structure": {"relaxed_in": null, "starting_structure": "a measured one from the Crystallography Open Database", "before_relaxation": {"space_group": "P2_1/c", "cell": {"a": 13.396, "b": 6.597, "c": 14.29, "beta": 108.12}, "sites": [["Fe", "4e", 0.0621, 0.2052, 0.1437], ["Fe", "4e", 0.1178, 0.0015, 0.4757], ["Te", "4e", 0.1083, 0.6904, 0.2137], ["Te", "4e", 0.197, 0.5167, 0.5191], ["Te", "4e", 0.2802, 0.2119, 0.3582], ["Te", "4e", 0.3624, 0.0342, 0.6384], ["Br", "4e", 0.3824, 0.6451, 0.7782], ["Br", "4e", 0.4348, 0.7174, 0.0434], ["O", "4e", 0.0119, 0.2437, 0.2538], ["O", "4e", 0.037, 0.5127, 0.1031], ["O", "4e", 0.089, 0.7015, 0.4479], ["O", "4e", 0.0973, 0.5774, 0.6362], ["O", "4e", 0.111, 0.2134, 0.0186], ["O", "4e", 0.1872, 0.0172, 0.3778], ["O", "4e", 0.2097, 0.2294, 0.7245], ["O", "4e", 0.2108, 0.0527, 0.8921], ["O", "4e", 0.2281, 0.5882, 0.0908], ["O", "4e", 0.3348, 0.2381, 0.545]]}}, "notes_on_the_results": {"notes": ["It was stopped before it finished."]}, "run_times": {"this_calculation": ["The learned potential PET-OMat, first guess at the structure, which DFT may not use (72 atoms): 17 s on 4 vCPUs (AMD EPYC).", "VASP, LAK single point, 9 runs (72 atoms, 9 k-points, light settings): from 23 min to 89 min (spin-polarised) on 16 vCPUs, summing to 7.6 h.", "The learned potential PET-OMat, finite-difference Hessian to precondition DFT's relaxation, 6 runs (72 atoms): 30 to 54 s each on 4 vCPUs (AMD EPYC), summing to 3.7 min.", "VASP, LAK relaxation, 6 runs (72 atoms, spin-polarised): from 2.6 h (24 k-points, 3 steps) to 7.3 h (9 k-points, 10 steps) on 32 vCPUs, summing to 27 h.", "VASP, LAK single point with band energies, unfinished (72 atoms, 24 k-points, spin-polarised): 10 h on 32 vCPUs (AMD EPYC).", "Together these used 1310 vCPU-hours."]}}